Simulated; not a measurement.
{"formula": "Pr2NiO4", "space_group": "Cmce", "property": "phonon spectrum", "method": {"name": "harmonic phonons by finite displacements in r²SCAN+U", "program": "Our DFT code for the forces and phonopy 4.13 for the interpolation, with our own scripts for the force constants and sums", "known_error": "In our tests of r²SCAN, 11 of 136 crystals with a measured structure had an imaginary mode, and in 7 crystals whose lowest mode was at 20i to 73i cm⁻¹, VASP's lay within 9 cm⁻¹ of it."}, "notes": ["The force constants are from frozen waves at 6 distinct wavevectors, on a superlattice that is at least 10 Å across.", "The LO–TO splitting is from Born charges and ε∞ found by perturbation theory in our DFT code with PBEsol+U, on the crystal as relaxed in PBEsol+U, with a U of 6.2 eV on Ni, so the longitudinal modes and the highest frequency are less sure than the rest.", "The zone's boundary is listed only where a wave doubles the cell.", "The dispersion's lines are in the reciprocal axes of the conventional cell, and run from Γ up to the wave that doubles the primitive cell. A point with * is interpolated, which is least sure for the lowest branches, and can make a real mode imaginary. At ζ = 0 the longitudinal modes have their shift for that direction.", "A negative frequency is an imaginary one.", "Wavevectors q are in the reciprocal axes of the conventional cell. After ≡ comes the shortest equivalent one.", "Our tests of these vibrations against measurement had no crystal with a partly filled 4f shell in the core.", "The remaining notes are on the crystal's structure and ground state.", "Pr is calculated as trivalent, with its 4f electrons held in the core, so their moment and levels are left out. Its PAW file is pslibrary's, regenerated with an added f projector that was set by agreement with VASP.", "Pr's filled 4f level can really lie above the anions' bands, and narrow the gap greatly.", "In our tests on oxides of divalent Mn or Ni, the gap in r²SCAN with a U was mostly too narrow, by up to 1.8 eV.", "r²SCAN+U can choose the wrong magnetic order, or give one to a crystal that really has none."], "caution": "Some of these results are doubtful; see the notes after them.", "values": {"has_imaginary_modes": true, "most_imaginary_frequency_cm-1": -40, "most_imaginary_at": "q = (1, 0, 0) ≡ (0, 1, 0)", "highest_frequency_cm-1": 709, "optical_frequencies_at_gamma_cm-1": [67, 79, 96, 99, 115, 117, 132, 148, 166, 167, 169, 179, 184, 186, 194, 217, 224, 233, 252, 270, 281, 295, 313, 329, 329, 335, 342, 349, 379, 384, 401, 426, 462, 508, 511, 537, 639, 659, 708], "frequencies_at_zone_boundary_cm-1": {"q = (1, 0, 0) ≡ (0, 1, 0)": [-40, 57, 70, 77, 81, 108, 125, 127, 137, 146, 150, 152, 154, 161, 161, 168, 173, 184, 186, 255, 261, 262, 263, 266, 305, 311, 326, 340, 350, 358, 369, 387, 394, 444, 446, 476, 501, 537, 590, 639, 659, 708], "q = (1, 0, 1/2) ≡ (0, 1, 1/2)": [25, 25, 57, 57, 88, 88, 119, 119, 123, 123, 144, 144, 159, 159, 178, 178, 207, 207, 240, 240, 262, 262, 290, 290, 304, 304, 313, 313, 329, 329, 393, 393, 409, 409, 468, 468, 522, 522, 592, 592, 704, 704], "q = (1/2, 1/2, 0)": [70, 70, 99, 99, 108, 108, 127, 127, 138, 138, 152, 152, 169, 169, 192, 192, 227, 227, 241, 241, 256, 256, 293, 293, 304, 304, 323, 323, 349, 349, 358, 358, 414, 414, 458, 458, 505, 505, 602, 602, 697, 697], "q = (0, 0, 1/2)": [75, 75, 77, 77, 80, 80, 84, 84, 119, 119, 139, 139, 165, 165, 200, 200, 214, 214, 237, 237, 261, 261, 285, 285, 308, 308, 319, 319, 322, 322, 363, 363, 415, 415, 480, 480, 522, 522, 592, 592, 706, 706], "q = (1/2, 1/2, 1/2)": [78, 78, 81, 81, 96, 96, 104, 104, 139, 139, 152, 152, 170, 170, 184, 184, 206, 206, 260, 260, 277, 277, 280, 280, 319, 319, 340, 340, 347, 347, 382, 382, 394, 394, 474, 474, 506, 506, 644, 644, 654, 654]}, "dispersion_cm-1": {"(ζ, 0, 0)": {"ζ = 0": [0, 0, 0, 67, 79, 99, 115, 117, 132, 148, 166, 167, 169, 179, 184, 186, 194, 212, 218, 224, 233, 252, 270, 281, 295, 313, 329, 329, 335, 349, 379, 384, 401, 426, 444, 462, 508, 511, 537, 659, 671, 708], "ζ = 1/2*": [59, 84, 88, 107, 107, 114, 115, 130, 132, 140, 152, 154, 171, 172, 196, 198, 221, 231, 233, 234, 259, 275, 286, 290, 300, 305, 316, 330, 343, 347, 352, 387, 407, 409, 441, 481, 490, 513, 602, 602, 697, 697], "ζ = 1": [-40, 57, 70, 77, 81, 108, 125, 127, 137, 146, 150, 152, 154, 161, 161, 168, 173, 184, 186, 255, 261, 262, 263, 266, 305, 311, 326, 340, 350, 358, 369, 387, 394, 444, 446, 476, 501, 537, 590, 639, 659, 708]}, "(0, ζ, 0)": {"ζ = 0": [0, 0, 0, 67, 79, 96, 99, 115, 117, 132, 148, 166, 168, 169, 179, 184, 186, 194, 217, 224, 233, 252, 281, 295, 313, 324, 329, 335, 342, 349, 375, 384, 401, 426, 462, 462, 511, 537, 580, 639, 659, 708], "ζ = 1/2*": [39, 42, 45, 69, 84, 103, 105, 106, 126, 138, 148, 158, 162, 163, 171, 179, 187, 188, 200, 243, 246, 252, 270, 296, 300, 322, 325, 341, 343, 354, 373, 384, 403, 431, 452, 471, 507, 537, 585, 639, 659, 708], "ζ = 1": [-40, 57, 70, 77, 81, 108, 125, 127, 137, 146, 150, 152, 154, 161, 161, 168, 173, 184, 186, 255, 261, 262, 263, 266, 305, 311, 326, 340, 350, 358, 369, 387, 394, 444, 446, 476, 501, 537, 590, 639, 659, 708]}, "(0, 0, ζ)": {"ζ = 0": [0, 0, 0, 67, 79, 96, 99, 115, 117, 132, 148, 167, 169, 170, 179, 184, 194, 213, 217, 224, 233, 252, 270, 295, 313, 323, 329, 329, 335, 342, 349, 379, 401, 419, 462, 502, 508, 511, 537, 639, 692, 708], "ζ = 1/4*": [45, 52, 60, 73, 77, 94, 98, 106, 108, 122, 142, 163, 163, 167, 179, 191, 214, 218, 221, 240, 243, 255, 258, 304, 305, 316, 326, 329, 331, 332, 356, 370, 405, 423, 459, 501, 513, 517, 555, 626, 697, 709], "ζ = 1/2": [75, 75, 77, 77, 80, 80, 84, 84, 119, 119, 139, 139, 165, 165, 200, 200, 214, 214, 237, 237, 261, 261, 285, 285, 308, 308, 319, 319, 322, 322, 363, 363, 415, 415, 480, 480, 522, 522, 592, 592, 706, 706]}}, "density_of_states": {"bin_width_cm-1": 40, "percent_of_modes": [0, 7, 11, 11, 10, 6, 9, 9, 9, 6, 3, 4, 4, 1, 1, 2, 2, 3], "percent_imaginary": 0.1}, "mean_frequency_cm-1": null, "zero_point_energy_meV_per_atom": null, "vibrational_entropy_J_per_K_mol_atoms": null, "isochoric_heat_capacity_J_per_K_mol_atoms": null}, "structure": {"cell": {"a": 5.401, "b": 12.328, "c": 5.614}, "sites": [["Pr", "8f", 0, 0.1362, 0.4849], ["Ni", "4a", 0, 0, 0], ["O", "8e", 0.25, 0.4849, 0.25], ["O", "8f", 0, 0.1775, 0.0576]], "relaxed_in": "r²SCAN+U (U = 2.4 eV on Ni)", "starting_structure": "a measured one from the Crystallography Open Database"}, "ground_state": {"method": "r²SCAN+U", "program": "our DFT code", "energy_above_hull_meV_per_atom": 11, "magnetic_order_without_4f_moments": "antiferromagnetic"}, "notes_on_the_results": {"notes": ["There are imaginary modes at 1 of the 6 wavevectors that were calculated. The lowest calculated mode is 40i cm⁻¹ at the zone-boundary point q = (1, 0, 0) ≡ (0, 1, 0). It has 63% of its kinetic energy on O and 37% on Pr, and moves the atoms mostly along a. O moves furthest. So the crystal would distort at 0 K, unless zero-point motion prevents it. Heat can make such a structure stable, which harmonic phonons can't show.", "The optical frequencies at Γ are without the shift of the longitudinal modes, which takes none above the highest.", "The sums over the modes don't count as values, since they need every mode to be real. With every imaginary mode, which is 0.1% of all, taken as a real one of the same size, the sums over the zone give a mean frequency of 286 cm⁻¹, a zero-point energy of 53.3 meV per atom, and at 298 K an entropy of 24.3 and a heat capacity of 20.7 J/(K·mol of atoms).", "The forces are those of its calculated antiferromagnetic order at 0 K."]}, "run_times": {"this_property": ["Our DFT code, r²SCAN+U single point, 62 runs (spin-polarised): from 15 s (14 atoms, 128 k-points) to 2.5 min (28 atoms, 64 k-points) on 16 vCPUs, summing to 65 min.", "Our DFT code, PBEsol+U single point (14 atoms, 48 k-points, spin-polarised): 27 s on 4 vCPUs (Intel Xeon).", "Our DFT code, PBEsol+U single point (14 atoms, 200 k-points, spin-polarised): 13 s on 16 vCPUs (AMD EPYC).", "Our DFT code, PBEsol+U relaxation (14 atoms, 48 k-points, spin-polarised, 7 steps): 29 s on 16 vCPUs (AMD EPYC).", "Our DFT code, PBEsol+U single point with band energies, 4 runs (14 atoms, 200 k-points, spin-polarised): from 9 s (bands at 10 k-points) to 23 s (bands at 20 k-points) on 16 vCPUs, summing to 70 s.", "Our DFT code, PBEsol+U DFPT permittivity and Born charges with their ground state (14 atoms, 48 k-points, 192-point k-mesh for the field's response in a reduced basis, spin-polarised): 99 s on 16 vCPUs (AMD EPYC).", "phonopy, phonon spectrum and thermal properties from given force constants (14 atoms): 5 s on 4 vCPUs (AMD EPYC).", "phonopy, phonon density of states from given force constants (14 atoms): 3 s on 4 vCPUs (AMD EPYC).", "phonopy, phonon dispersion from given force constants (14 atoms): 2 s on 4 vCPUs (AMD EPYC).", "Together these used 18 vCPU-hours."]}}